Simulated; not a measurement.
{"title": "CH₃* + H* → CH₄(g), at the two atoms of the upper terrace's last dimer (Si–CH₃ and Si–H) on otherwise H-covered Si(001)-2×1 with rebonded SB steps", "sort": "recombinative desorption", "process": "epitaxy on Si from the vapour, or its doping, pretreatment or contamination", "equation": "CH₃* + H* → CH₄(g)", "surface": "H-covered Si(001)-2×1 with rebonded SB steps: a strip of the top layer, three dimers long, that repeats every eight surface spacings. The steps cross its dimer rows, and the lower terrace's first atoms are bonded to their edges. Each dangling bond bears H, except at the reacting site. The site is the two atoms of the upper terrace's last dimer (Si and Si), of which the first bears CH₃ and the second H. In the equation, * marks a group on the surface.", "series": [{"series": "recombinative desorption, as the reaction changes (crystal: Si; face: (001)-2×1 with rebonded SB steps; cover of the other sites: H; site: the two atoms of the upper terrace's last dimer)", "what_changes": "the reaction", "here": "CH₃* + H* → CH₄(g), at the two atoms of the upper terrace's last dimer (Si–CH₃ and Si–H)"}, {"series": "recombinative desorption, as the site changes (reaction: CH₃* + H* → CH₄(g); crystal: Si; face: (001)-2×1 with rebonded SB steps; cover of the other sites: H)", "what_changes": "the site", "here": "at the two atoms of the upper terrace's last dimer (Si–CH₃ and Si–H)"}, {"series": "recombinative desorption, as the cover of the other sites changes (reaction: CH₃* + H* → CH₄(g); crystal: Si; face: (001)-2×1 with rebonded SB steps; at the two atoms of the upper terrace's last dimer (Si–CH₃ and Si–H))", "what_changes": "the cover of the other sites", "here": "H"}, {"series": "recombinative desorption, as the site's atoms change (reaction: CH₃* + H* → CH₄(g); crystal: Si; face: (001)-2×1 with rebonded SB steps; cover of the other sites: H; site: the two atoms of the upper terrace's last dimer)", "what_changes": "the site's atoms", "here": "at the two atoms of the upper terrace's last dimer (Si–CH₃ and Si–H)"}], "method": {"slab": "The slab has 7 atomic layers, and was built at the bulk's r²SCAN+rVV10 lattice constants. Its lowest two layers are held, as is the underside's ending of H. The top's reconstruction and cover were chosen, and weren't tested against others. For this record DFT relaxed all but the 128 held atoms of the slab's 299 (Si₂₀₄CH₉₄), in a periodic cell of 15.37 by 30.75 Å at 90° (4.73 nm²) that is 25 Å high.", "dft": "Plane-wave PAW DFT in our DFT code, with a cutoff of 510 eV (around which the plane waves fade out), the single k-point (0.25, 0.25), Gaussian smearing of 0.02 eV and a dipole correction. Each gas is one molecule in a box, at the same cutoff. Structures were converged on r²SCAN+rVV10's own forces, to 0.03 eV/Å unless a doubt says otherwise, by our optimiser, in which a learned potential only chooses the next point. Each energy is then a single point with a search for lower electronic states, magnetic ones included. The values in HSE06-D3(BJ), rev-vdW-DF2 and RPBE are such single points on r²SCAN+rVV10's structures, and not those methods' own minima or saddles. RPBE has no dispersion term, so can put a state that dispersion binds, as it does a large adsorbed molecule, far too high.", "search": "Paths were searched with the potential PET-MAD (PET-MAD-S 1.6, learned from r²SCAN without spin), with D3(BJ) added. From 2 choices of reacting atoms it relaxed 95 poses with the bonds half made, tried to climb from 2 of them to saddles, and drove the bonds from 10 other starts, and found 12 paths, repeats included. One of the lowest paths was then tried in DFT. Each saddle has a negative curvature in DFT, and was followed down on both sides. A lower path, or another reaction altogether, may exist.", "clusters": "A value “on a cluster” is the slab's in HSE06-D3(BJ), plus the named method's less HSE06-D3(BJ)'s on CH16Si9, which is cut from each structure around the reacting atoms, with H on its 12 cut bonds. A gas is its own cluster. Those runs are our DFT code's, all-electron and scalar-relativistic, with the functionals in x2c-TZVPPall with added diffuse functions, and with no counterpoise correction. CCSD(T) is on restricted Hartree–Fock orbitals, with a frozen core and frozen natural orbitals, in x2c-TZVPPall, and MP2 adds the step to x2c-QZVPPall with diffuse functions, without extrapolating. Whatever the cluster leaves out, such as most of a molecule's binding by dispersion, stays the hybrid's. As a test of the cut, the change from r²SCAN+rVV10 to HSE06-D3(BJ) in the barrier differs by 0.02 eV between cluster and slab, or 1% of that value.", "zero_point_terms": "They are harmonic, from the vibrations of 11 atoms at and around the reacting bonds, with all the others held. Each is for r²SCAN+rVV10's own states, and needn't suit a method whose value is between others."}, "known_errors": ["This sort of step missed our check against measurements. Against 6 measured barriers to the desorption of H₂ from Si, Ge and diamond, and of HCl and HBr from Ge, with zero-point terms added and the lowest of our mechanisms for each, r²SCAN+rVV10 was off by 0.33 eV on average (15% of their mean size), and too high in 4. On the same structures the error was 0.34 eV (15%) in HSE06-D3(BJ), 0.43 eV (19%) in rev-vdW-DF2, 0.49 eV (21%) in RPBE. Of 8 differences over 0.3 eV between those cases, r²SCAN+rVV10 had the right sign in 8, and was off by 0.63 eV (39%) on average. Most of the references rest on desorption peaks with an assumed prefactor, and are uncertain by about 15%. The largest misses, on diamond, are each for one mechanism. ", "In 94 random steps of this kind, a second search with two to four times the tries found a path more than 0.1 eV lower, or one with no barrier, in 6, where barriers averaged 1.0 eV. Six slower ones hadn't ended, and neither search can find a mechanism that wasn't among its routes.", "On our structures, mostly of non-metals, VASP's single points repeated 133 of r²SCAN+rVV10's barriers to 0.008 eV on average (1% of their mean size), and 159 reaction energies to 0.012 eV (1%). A finer k-mesh moved such values by under 0.01 eV on average (under 1%), and by 0.17 eV at most.", "Energies are electronic ones, extrapolated to no smearing, with no zero-point, thermal or entropy terms and no spin–orbit coupling. They hold for this slab and coverage, and the slab's size wasn't varied for this case."], "doubts": ["Some of these results are doubtful; see the notes after them."], "reacting_bonds": {"site_and_mechanism": "the two groups join and leave", "bonds_to_form": ["C296–H295"], "bonds_to_break": ["Si3–C296", "Si4–H295"], "pairs_that_the_search_drew_together": ["Si3–H295"]}, "outcome": "One saddle was found on the path.", "values": [{"quantity": "barrier", "definition": "The energy of the saddle less that of the surface before the step.", "eV": {"r²SCAN+rVV10": 2.85, "CCSD(T) on a cluster": 3.09, "HSE06-D3(BJ)": 2.84, "rev-vdW-DF2": 2.69, "RPBE": 2.71, "ωB97M-V on a cluster": 3.11}, "agreement": "The slab's 3 methods with dispersion span 0.16 eV, or 6% of r²SCAN+rVV10's value.", "zero_point_term_to_add_eV": {"r²SCAN+rVV10": -0.09}}, {"quantity": "reverse barrier", "definition": "The energy of the saddle less that of the path's end.", "eV": {"r²SCAN+rVV10": 1.13, "CCSD(T) on a cluster": null, "HSE06-D3(BJ)": 1.17, "rev-vdW-DF2": 1.14, "RPBE": 1.19, "ωB97M-V on a cluster": null}, "agreement": "The slab's 3 methods with dispersion span 0.04 eV, or 4% of r²SCAN+rVV10's value.", "zero_point_term_to_add_eV": {"r²SCAN+rVV10": -0.1}}, {"quantity": "reaction energy", "definition": "The energy of the products apart less that of the surface before the step. It's negative where the step releases energy. The surface after is the lowest of 3 relaxed forms.", "eV": {"r²SCAN+rVV10": 1.85, "CCSD(T) on a cluster": null, "HSE06-D3(BJ)": 1.85, "rev-vdW-DF2": 1.68, "RPBE": 1.43, "ωB97M-V on a cluster": null}, "agreement": "The slab's 3 methods with dispersion agree on the sign, and span 0.17 eV, or 9% of r²SCAN+rVV10's value. RPBE, without dispersion, has the same sign as r²SCAN+rVV10.", "zero_point_term_to_add_eV": {"r²SCAN+rVV10": 0.0}}, {"quantity": "reaction energy before anything leaves", "definition": "The energy of the path's end less that of the surface before the step.", "eV": {"r²SCAN+rVV10": 1.72, "CCSD(T) on a cluster": null, "HSE06-D3(BJ)": 1.67, "rev-vdW-DF2": 1.54, "RPBE": 1.52, "ωB97M-V on a cluster": null}, "agreement": "The slab's 3 methods with dispersion agree on the sign, and span 0.18 eV, or 10% of r²SCAN+rVV10's value. RPBE, without dispersion, has the same sign as r²SCAN+rVV10.", "zero_point_term_to_add_eV": {"r²SCAN+rVV10": 0.01}}, {"quantity": "desorption energy of what leaves", "definition": "The energy of the products apart less that of the path's end. It includes the surface's relaxation afterwards, and no barrier to it was searched for.", "eV": {"r²SCAN+rVV10": 0.13, "CCSD(T) on a cluster": null, "HSE06-D3(BJ)": 0.17, "rev-vdW-DF2": 0.14, "RPBE": -0.09, "ωB97M-V on a cluster": null}, "agreement": "The slab's 3 methods with dispersion agree on the sign, and span 0.04 eV, or 31% of r²SCAN+rVV10's value. RPBE, without dispersion, has the opposite sign to r²SCAN+rVV10.", "zero_point_term_to_add_eV": {"r²SCAN+rVV10": -0.02}}], "rate_constants": {"about": "log₁₀ of rates in s⁻¹ over one saddle at one site, by harmonic transition-state theory. Each takes its method's energies, and r²SCAN+rVV10's quantum vibrations of the atoms that the zero-point terms cover, with those under 50 cm⁻¹ raised to that. The spread is that of the methods with dispersion. It isn't the whole error, since tunnelling, other paths, anharmonic motion and the other atoms' entropy are left out. None is given where a barrier is too low for the theory, or from a molecule that the method binds by under 3kT. They haven't been checked against measurements, and aren't rates of growth or etching.", "tables": [{"of": "From the surface before the step over the saddle.", "rates": [{"celsius": 400, "log10_per_second": {"r²SCAN+rVV10": -7.5, "CCSD(T) on a cluster": -9.3, "HSE06-D3(BJ)": -7.5, "rev-vdW-DF2": -6.3, "RPBE": -6.5, "ωB97M-V on a cluster": -9.5}, "spread_in_decades": 3.2}, {"celsius": 600, "log10_per_second": {"r²SCAN+rVV10": -2.7, "CCSD(T) on a cluster": -4.1, "HSE06-D3(BJ)": -2.7, "rev-vdW-DF2": -1.8, "RPBE": -1.9, "ωB97M-V on a cluster": -4.2}, "spread_in_decades": 2.4}, {"celsius": 800, "log10_per_second": {"r²SCAN+rVV10": 0.3, "CCSD(T) on a cluster": -0.8, "HSE06-D3(BJ)": 0.4, "rev-vdW-DF2": 1.1, "RPBE": 0.9, "ωB97M-V on a cluster": -0.9}, "spread_in_decades": 2.0}, {"celsius": 1000, "log10_per_second": {"r²SCAN+rVV10": 2.4, "CCSD(T) on a cluster": 1.4, "HSE06-D3(BJ)": 2.4, "rev-vdW-DF2": 3.0, "RPBE": 2.9, "ωB97M-V on a cluster": 1.3}, "spread_in_decades": 1.7}]}]}, "notes": ["CCSD(T) on a cluster gave no energy for the path's end and the surface after the step. A closed shell or a doublet on the cluster can't stand for the slab's spin.", "ωB97M-V on a cluster gave no energy for the path's end and the surface after the step. A closed shell or a doublet on the cluster can't stand for the slab's spin."], "states": {"about": "All of these are r²SCAN+rVV10's, unless a key names another method. An atom's number is its place in the cell, and a bonded neighbour is any atom within about 1.3 times the sum of the covalent radii, which at a saddle can be a mere contact. Energies count from the surface before the step, with any arriving gas far away. An imaginary wavenumber is from DFT's curvature along a direction that the optimiser's model gave, so its size is a lower limit. Stiff vibrations are the harmonic ones above 1300 cm⁻¹, of the atoms around the reacting bonds alone. Bader's charges are left out where their basins were doubtful, and on a slab with covalent bonds between like atoms, where their signs can mislead. Löwdin's are on another scale, and are too positive by the electrons that their orbitals miss, as their mean shows. Atoms' moments are Hirshfeld's. A slab's gap and edges are those of the whole thin slab at its k-points, surface states and underside included, so they aren't the material's own. Those points omit Γ, so they can overstate even the slab's gap, and serve only to compare states. Where a molecule has no bound empty level, its LUMO is a state of its box. The dipole is the whole cell's, and is positive where its positive end is on top.", "in_order": [{"state": "the surface before the step", "is": "a minimum", "energy_eV": 0.0, "lengths_Å": {"C296–H295": 3.58, "Si3–C296": 1.89, "Si4–H295": 1.5, "Si3–H295": 3.22}, "stiff_vibrations_per_cm": [1444, 1447, 2139, 3019, 3103, 3109], "bonded_neighbours_Å": {"Si3": "C296 1.89, Si4 2.43, Si27 2.44, Si31 2.46", "Si4": "H295 1.50, Si3 2.43, Si28 2.44, Si32 2.45", "H295": "Si4 1.50", "C296": "H297 1.09, H298 1.09, H299 1.09, Si3 1.89"}, "loewdin_charges_e": {"Si3": 0.38, "Si4": 0.14, "H295": -0.05, "C296": -0.73, "mean of all atoms": 0.04}, "gap_eV": {"r²SCAN+rVV10": 1.42, "HSE06-D3(BJ)": 1.85}, "band_edges_from_the_vacuum_eV": {"r²SCAN+rVV10": {"highest_filled": -5.23, "lowest_empty": -3.82}, "HSE06-D3(BJ)": {"highest_filled": -5.47, "lowest_empty": -3.62}}, "dipole_e_Å": 0.61}, {"state": "the path's start", "is": "a minimum", "energy_eV": 0.0, "lengths_Å": {"C296–H295": 3.59, "Si3–C296": 1.89, "Si4–H295": 1.5, "Si3–H295": 3.23}}, {"state": "the saddle", "is": "a saddle", "energy_eV": 2.85, "lengths_Å": {"C296–H295": 1.37, "Si3–C296": 2.14, "Si4–H295": 2.01, "Si3–H295": 1.73}, "angles_deg": {"Si3–C296–H295": 54, "Si4–H295–C296": 166}, "imaginary_wavenumber_per_cm": 1193, "stiff_vibrations_per_cm": [1432, 1460, 1493, 2985, 3079, 3141], "bonded_neighbours_Å": {"Si3": "H295 1.73, C296 2.14, Si4 2.39, Si27 2.44, Si31 2.46", "Si4": "Si3 2.39, Si32 2.46, Si28 2.46", "H295": "C296 1.37, Si3 1.73", "C296": "H297 1.09, H299 1.09, H298 1.10, H295 1.37, Si3 2.14"}, "loewdin_charges_e": {"Si3": 0.36, "Si4": -0.21, "H295": 0.2, "C296": -0.67, "mean of all atoms": 0.04}, "gap_eV": {"r²SCAN+rVV10": 1.05, "HSE06-D3(BJ)": 1.41}, "dipole_e_Å": 0.72}, {"state": "the path's end", "is": "a minimum", "energy_eV": 1.72, "lengths_Å": {"C296–H295": 1.09, "Si3–C296": 4.16, "Si4–H295": 4.77, "Si3–H295": 3.6}, "bonded_neighbours_Å": {"Si3": "Si4 2.25, Si27 2.40, Si31 2.41", "Si4": "Si3 2.25, Si32 2.42, Si28 2.42", "H295": "C296 1.09", "C296": "H297 1.09, H299 1.09, H295 1.09, H298 1.09"}, "loewdin_charges_e": {"Si3": 0.07, "Si4": -0.04, "H295": 0.2, "C296": -0.64, "mean of all atoms": 0.04}, "moments_muB": {"cell": 0.0, "Si4": 0.25, "Si3": -0.21}, "gap_eV": {"r²SCAN+rVV10": 0.89, "HSE06-D3(BJ)": 1.19}, "dipole_e_Å": 0.46}, {"state": "the surface after the step", "is": "a minimum", "bonded_neighbours_Å": {"Si3": "Si4 2.26, Si27 2.40, Si31 2.41", "Si4": "Si3 2.26, Si32 2.42, Si28 2.42"}, "loewdin_charges_e": {"Si3": 0.07, "Si4": -0.03, "mean of all atoms": 0.04}, "moments_muB": {"cell": 0.0, "Si4": 0.27, "Si3": -0.25}, "gap_eV": {"r²SCAN+rVV10": 0.89, "HSE06-D3(BJ)": 1.19}, "band_edges_from_the_vacuum_eV": {"r²SCAN+rVV10": {"highest_filled": -4.8, "lowest_empty": -3.91}, "HSE06-D3(BJ)": {"highest_filled": -4.92, "lowest_empty": -3.72}}, "dipole_e_Å": 0.43}, {"state": "the leaving gas", "is": "a molecule of CH₄", "lengths_Å": {"C296–H295": 1.09}, "bonded_neighbours_Å": {"H295": "C296 1.09", "C296": "H295 1.09, H297 1.09, H299 1.09, H298 1.09"}, "loewdin_charges_e": {"H295": 0.21, "C296": -0.65, "mean of all atoms": 0.04}, "homo_lumo_gap_eV": {"r²SCAN+rVV10": 9.73, "HSE06-D3(BJ)": 10.18}}]}, "structures": {"about": "Positions in Å of the reacting groups and the atoms that hold them, with the vacuum along +z. The slab is periodic in its plane, so two bonded atoms may be printed a cell apart. The minima and saddles are r²SCAN+rVV10's.", "the path's start": "Si3 8.38 15.06 14.94; Si4 10.81 15.07 14.90; Si27 7.75 13.14 13.58; Si28 11.47 13.14 13.57; Si31 7.80 17.17 13.80; Si32 11.41 17.18 13.80; H295 11.32 15.07 16.31; C296 7.75 15.07 16.72; H297 8.10 15.96 17.25; H298 6.66 15.06 16.74; H299 8.11 14.19 17.26", "the saddle": "Si3 8.54 15.08 14.67; Si4 10.91 15.07 15.04; Si27 7.75 13.07 13.55; Si28 11.47 13.15 13.59; Si31 7.80 17.25 13.78; Si32 11.41 17.15 13.83; H295 9.29 15.09 16.23; C296 8.03 15.12 16.75; H297 8.18 16.04 17.31; H298 6.97 15.09 16.44; H299 8.20 14.24 17.37", "the path's end": "Si3 8.56 15.09 14.55; Si4 10.80 15.08 14.79; Si27 7.73 13.06 13.57; Si28 11.48 13.10 13.57; Si31 7.79 17.26 13.82; Si32 11.42 17.21 13.82; H295 7.20 16.80 17.42; C296 6.12 16.86 17.42; H297 5.80 17.76 17.94; H298 5.75 16.89 16.39; H299 5.70 15.98 17.92"}, "notes_on_the_results": {"doubts": ["In at least one state a bare dimer is flat, with opposed spins, where the clean face's are buckled. "]}, "run_times": ["relaxations with the learned potential PET-MAD and D3(BJ) (299 atoms): 79 s on 8 vCPUs (Intel Xeon).", "search for the step's paths with the learned potential PET-MAD and D3(BJ) (299 atoms): 4,693 s on 16 vCPUs (AMD EPYC).", "r²SCAN+rVV10 relaxation in our DFT code, with the learned potential PET-MAD choosing the steps, 4 runs (294 to 299 atoms): 190 to 1,474 s each on 16 vCPUs (AMD EPYC, Intel Xeon).", "a run of our DFT code that needed more memory, 12 runs (294 to 299 atoms): 127 to 7,863 s each on 16 vCPUs (AMD EPYC, Intel Xeon).", "r²SCAN+rVV10 single point in our DFT code, with a search for lower electronic states, 8 runs (294 to 299 atoms): 352 to 1,864 s each on 32 vCPUs (AMD EPYC, AMD EPYC 9755, Intel Xeon).", "r²SCAN+rVV10 search for saddles and their ends in our DFT code, with the learned potential PET-MAD choosing the steps (299 atoms): 7,890 s on 32 vCPUs (Intel Xeon).", "r²SCAN+rVV10 relaxation of a molecule in our DFT code, with the learned potential PET-MAD choosing the steps (5 atoms): 17 s on 8 vCPUs (Intel Xeon).", "r²SCAN+rVV10 single point of a molecule in our DFT code, with a search for lower electronic states (5 atoms): 22 s on 8 vCPUs (Intel Xeon).", "rev-vdW-DF2 single point of a molecule in our DFT code, with a search for lower electronic states (5 atoms): 42 s on 8 vCPUs (Intel Xeon).", "RPBE single point of a molecule in our DFT code, with a search for lower electronic states (5 atoms): 27 s on 8 vCPUs (Intel Xeon).", "HSE06-D3(BJ) single point of a molecule in our DFT code, with a search for lower electronic states (5 atoms): 41 s on 8 vCPUs (Intel Xeon).", "rev-vdW-DF2 single point in our DFT code, with a search for lower electronic states (299 atoms): 191 s on 32 vCPUs (AMD EPYC).", "RPBE single point in our DFT code, with a search for lower electronic states (299 atoms): 377 s on 16 vCPUs (AMD EPYC).", "HSE06-D3(BJ) single point in our DFT code, with a search for lower electronic states (299 atoms): 54 s on one H100.", "rev-vdW-DF2 single points on 3 structures in our DFT code, with a search for lower electronic states (299 atoms): 1,888 s on 32 vCPUs (Intel Xeon).", "RPBE single points on 3 structures in our DFT code, with a search for lower electronic states (299 atoms): 1,564 s on 16 vCPUs (Intel Xeon).", "HSE06-D3(BJ) single points on 3 structures in our DFT code, with a search for lower electronic states (299 atoms): 234 s on one H100.", "r²SCAN+rVV10 force constants by finite differences in our DFT code, 3 runs (294 to 299 atoms): 2,685 to 8,288 s each on 16 vCPUs (AMD EPYC, Intel Xeon).", "r²SCAN+rVV10 force constants by finite differences in our DFT code (299 atoms): 6,363 s on 32 vCPUs (AMD EPYC).", "r²SCAN+rVV10 force constants by finite differences in our DFT code (5 atoms): 336 s on 8 vCPUs (Intel Xeon).", "single points of a molecule or a capped cluster in HSE06-D3(BJ), ωB97M-V, r²SCAN+rVV10, in a triple-zeta basis, in our DFT code, 3 runs (5 to 26 atoms): 4 to 37 s each on 8 vCPUs (AMD EPYC).", "CCSD(T) of a molecule or a capped cluster in a triple-zeta basis, with MP2 in a quadruple-zeta one, in our DFT code, 2 runs (26 atoms): 433 to 440 s each on 32 vCPUs (Intel Xeon).", "CCSD(T) of a molecule or a capped cluster in a triple-zeta basis, with MP2 in a quadruple-zeta one, in our DFT code (5 atoms): 4 s on 8 vCPUs (AMD EPYC)."]}